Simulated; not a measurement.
{"formula": "PdPtCu14", "space_group": "Amm2", "property": "relaxed structure and formation energy", "method": {"name": "r²SCAN", "program": "dft", "known_error": "On alloys and other crystals with few anions or none in our tests, it missed measured formation enthalpies by 0.05 eV per atom and volumes by 1.5% on average. Its competing phases and elements may have used any of our builds. Put on one zero, their energies agreed within 0.13 meV per atom in nine of ten, but about one magnetic run in fifty ended in another state."}, "notes": ["A learned potential took the relaxation's first steps, and DFT finished it. No distortion of lower symmetry was looked for, except any that an order of spins or orbitals brings, so the crystal may be unstable against one.", "The values with spin–orbit coupling rest on a further run, with no atom moved. All the others leave it out.", "The hull is built from a list of measured and predicted phases of these elements, in the same method. Most of those were relaxed by a learned potential and then loosely by DFT, which in a few left the potential's cell as it was.", "In our tests the cohesive energies of 22 transition metals missed by 0.4 eV per atom on average, and a compound carries its elements' errors in proportion.", "The states at the Fermi level are averaged over about 0.1 eV.", "A label such as Cu1 counts that element's sites, in the structure's order.", "The formation energy is relative to fcc Pd (ferromagnetic in r²SCAN, unlike the real metal; the moments lower that metal by about 10 meV per Pd atom), fcc Pt and fcc Cu.", "Our list of phases has no other structure of this formula, so none was compared."], "structure": {"cell": {"a": 8.331, "b": 5.285, "c": 8.737}, "sites": [["Pd", "2a", 0, 0, 0], ["Pt", "2a", 0, 0, 0.4995], ["Cu", "2b", 0.5, 0, 0.1509], ["Cu", "2b", 0.5, 0, 0.6509], ["Cu", "4c", 0.2534, 0, 0.322], ["Cu", "4c", 0.2546, 0, 0.8223], ["Cu", "4d", 0, 0.2493, 0.7489], ["Cu", "4e", 0.5, 0.2497, 0.3989], ["Cu", "8f", 0.2587, 0.2499, 0.5747]], "relaxed_in": "r²SCAN", "before_relaxation": {"source": "a calculated one from the Alexandria database", "space_group": "Amm2", "cell": {"a": 8.431, "b": 5.409, "c": 8.776}, "sites": [["Pd", "2a", 0, 0, 0], ["Pt", "2a", 0, 0, 0.4988], ["Cu", "2b", 0.5, 0, 0.1443], ["Cu", "2b", 0.5, 0, 0.6446], ["Cu", "4c", 0.2526, 0, 0.3177], ["Cu", "4c", 0.2541, 0, 0.8182], ["Cu", "4d", 0, 0.2486, 0.7487], ["Cu", "4e", 0.5, 0.2493, 0.3927], ["Cu", "8f", 0.2578, 0.2493, 0.57]]}}, "values": {"formation_energy_eV_per_atom": -0.036, "energy_above_hull_meV_per_atom": 33, "cohesive_energy_eV_per_atom": 4.06, "band_gap_eV": 0.0, "states_at_fermi_level_per_eV_per_atom": 0.31, "unenhanced_sommerfeld_coefficient_mJ_per_K2_per_mol_of_atoms": 0.73, "density_g_per_cm3": 10.28, "volume_Å3_per_atom": 12.02, "magnetic_order": "none", "formation_energy_with_spin_orbit_eV_per_atom": -0.034, "band_gap_with_spin_orbit_eV": 0.0, "states_at_fermi_level_with_spin_orbit_per_eV_per_atom": 0.31, "dimensions_of_bonding": 3, "is_polar": true, "nearest_neighbours_Å": {"Cu–Cu": 2.5, "Pd–Cu": 2.55, "Pt–Cu": 2.55}, "neighbours": {"Pd": "10 Cu at 2.55 to 2.63 Å and 2 Pt at 2.64 Å [anticuboctahedron]", "Pt": "10 Cu at 2.55 to 2.62 Å and 2 Pd at 2.64 Å [anticuboctahedron]", "Cu1, Cu2 and Cu6": "12 Cu at 2.50 to 2.65 Å [anticuboctahedron]", "Cu3": "11 Cu at 2.53 to 2.64 Å and 1 Pt at 2.62 Å [cuboctahedron]", "Cu4": "11 Cu at 2.53 to 2.64 Å and 1 Pd at 2.63 Å [cuboctahedron]", "Cu5": "2 Pt at 2.55 and 2.56 Å, 2 Pd at 2.55 and 2.56 Å and 8 Cu at 2.57 to 2.65 Å [anticuboctahedron]", "Cu7": "10 Cu at 2.50 to 2.64 Å, 1 Pd at 2.61 Å and 1 Pt at 2.61 Å [cuboctahedron]"}, "lowest_mixture_of_other_formulas": [{"formula": "PtCu7", "space_group": "Fm-3m", "share_of_atoms": 0.5, "formation_energy_eV_per_atom": -0.088, "structure_is_from": "Alexandria"}, {"formula": "PdCu3", "space_group": "P4/mmm", "share_of_atoms": 0.25, "formation_energy_eV_per_atom": -0.102, "structure_is_from": "the Materials Project"}, {"formula": "Cu", "share_of_atoms": 0.25}], "energy_above_that_mixture_meV_per_atom": 33}, "notes_on_the_results": {"notes": ["No lower state came from starting with parallel spins."]}, "run_times": {"relaxation_and_ground_state": ["The learned potential PET-MAD, first guess at the structure, which DFT may not use (16 atoms): 17 s on 4 vCPUs (AMD EPYC).", "r²SCAN single point, 2 runs (16 atoms): 38 s (48 k-points, spin-polarised) and 41 s (180 k-points, light settings) on 4 vCPUs (Intel Xeon).", "r²SCAN single point, 3 runs (16 atoms): from 25 s (180 k-points, spin-polarised, light settings) to 86 s (1,080 k-points) on 16 vCPUs (Intel Xeon), summing to 2.5 min.", "r²SCAN relaxation, 2 runs (16 atoms, 5 steps): 39 s (180 k-points) and 2.2 min (1,080 k-points) on 16 vCPUs (Intel Xeon).", "r²SCAN single point with band energies (16 atoms, 256 k-points, bands at 193 k-points): 29 s on 16 vCPUs (AMD EPYC).", "r²SCAN single point with density of states (16 atoms, 108 k-points, 864-point k-mesh for the density of states): 40 s on 16 vCPUs (Intel Xeon).", "r²SCAN+SOC single point with density of states (16 atoms, 108 k-points, 864-point k-mesh for the density of states): 2.9 min on 16 vCPUs (Intel Xeon).", "Together these used 2.6 vCPU-hours."]}}